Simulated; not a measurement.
{"formula": "La6YIn", "space_group": "P4/mmm", "property": "magnetic moments under pressure", "method": {"name": "r²SCAN, from cells of slightly less and more volume with the shape and atoms relaxed, at 0 K", "program": "dft", "known_error": "In our tests of r²SCAN on three strongly magnetic metals, the net moment's fall with pressure was within 12% of the measured one in two of them, but three times too small in YFe₂, and in 29 crystals whose d ln m/d ln V was 1 or more, another meta-GGA found no magnetic order in half, and typically differed by a factor of two in the rest."}, "caution": "The crystal's structure or ground state is in some doubt; see the notes after the results.", "values": {"log_moment_slope_with_log_volume": 2.92, "hydrostatic_bulk_modulus_GPa": 29.7}, "structure": {"cell": {"a": 5.182, "c": 10.451}, "sites": [["La", "1a", 0, 0, 0], ["La", "1b", 0, 0, 0.5], ["La", "4i", 0, 0.5, 0.2585], ["Y", "1c", 0.5, 0.5, 0], ["In", "1d", 0.5, 0.5, 0.5]], "relaxed_in": "r²SCAN", "starting_structure": "a calculated one from the Alexandria database"}, "ground_state": {"method": "r²SCAN", "program": "dft", "energy_above_hull_meV_per_atom": 27, "magnetic_order": "antiferromagnetic"}, "notes_on_the_results": {"notes": ["With 2% less and more volume (steps of 0.02 in ln V), and the shape and atoms relaxed, in the same magnetic order, the pressure changes by +0.61 and −0.58 GPa, which is a bulk modulus of 29.7 GPa. Each 1% of volume changes a by 0.36% and c by 0.27%.", "The integral of the spin density's size, which is 0.43 μB per atom, changes by −6.34% when squeezed and by +5.35% when stretched, so d ln m/d ln V is 2.92.", "The remaining notes are on the crystal's structure and ground state.", "Only some starts reach its moments, and DFT often gives such a metal moments that the real one lacks, so this one's may not be real."]}, "run_times": {"this_property": ["r²SCAN relaxation in a fixed cell, 5 runs (16 atoms, 200 k-points, spin-polarised): from 76 s (3 steps) to 2.6 min (2 steps) on 16 vCPUs, summing to 10 min."]}}